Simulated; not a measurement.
{"formula": "Cr2Rh5Ir", "space_group": "Pbam", "property": "altermagnetism and spin splitting", "method": {"name": "r²SCAN", "program": "dft", "known_error": "Its classing of a given order agreed with a second analysis for all 137 antiferromagnets in our tests, so it is as sure as the calculated order and structure."}, "notes": ["In the calculated order, spins are opposed in all of the Cr–Cr pairs at 3.79 Å and in none at 5.36 Å. The real crystal's pattern can be another.", "The values leave out spin–orbit coupling.", "The remaining notes are on the crystal's structure and ground state.", "r²SCAN puts the magnetic metals Cr, Fe and Co too low in energy beside many of their compounds, so one that has been made can seem unstable, most of all where that element is among its competing phases.", "r²SCAN can give a metal moments that are too large, or that the real one lacks, and can choose the wrong order."], "structure": {"cell": {"a": 5.361, "b": 10.727, "c": 3.791}, "sites": [["Cr", "4g", 0.2491, 0.3752, 0], ["Rh", "2b", 0, 0, 0.5], ["Rh", "4g", 0.2503, 0.1243, 0], ["Rh", "4h", -0.0014, 0.7487, 0.5], ["Ir", "2d", 0, 0.5, 0.5]], "relaxed_in": "r²SCAN", "starting_structure": "a calculated one from the Alexandria database"}, "values": {"is_altermagnet": false, "largest_spin_moment_within_a_sphere_μB": 2.78, "best_other_order_less_best_altermagnet_meV_per_magnetic_atom": -112}, "ground_state": {"method": "r²SCAN", "program": "dft", "energy_above_hull_meV_per_atom": 1, "magnetic_order": "antiferromagnetic"}, "notes_on_the_results": {"notes": ["It isn't an altermagnet, since a translation takes one spin's atoms to the other's, which makes the two spins' bands the same at every k-point. Of the orders that were searched, the best altermagnet lies 112 meV per Cr higher. That compares the best order of each sort on the structure and k-points of the search's rougher runs, and so leaves out what each gains by relaxing."]}}